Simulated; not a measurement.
{"formula": "Ho2SbO2", "space_group": "I4/mmm", "property": "orbital make-up of the electronic states", "method": {"name": "r²SCAN, with Löwdin's projections of the states", "program": "our DFT code", "known_error": "In our tests on 61 crystals, our DFT code and VASP agreed within 0.05 eV on a centre and 1 point on a share nine times in ten, but another choice of orbitals often changes a share by 10 to 60% of itself, and typically moves a centre by 0.1 eV, or by 0.3 for an early metal's d and 0.7 for a metal's p."}, "notes": ["Our DFT code projects the states on free atoms' orbitals, made orthogonal by Löwdin's method, and our own script averages over energy, so counts and shares are approximate.", "A shell's centre is the mean energy of the middle 80% of its filled states, over all its element's atoms, and its marks are the means around their 10% and 90% points. Its count includes its share of the bonds, so a formally empty shell has one too.", "What a shell has below the lowest energy that is counted, as in the 2s bands of N, O and F, is left out, so its count can be short.", "Energies are from the Fermi level, and states are counted down to −12 eV, or −17 for Sb 5s. A shell may have gaps between its marks, so its centre is a mean and needn't be a level. Weight in a distant band can pull a mark far out, and the centre too.", "Densities of states are of both spins, and are converged to about 5%, except beside narrow peaks and in dips. Those at the Fermi level are averaged over about 0.1 eV, so beside a steep edge they take in its tail.", "The rest of the states lies in shells that aren't named, such as most elements' outer s, or in no orbital, as between the atoms. Most metals' empty p shells aren't projected on, so their neighbours' counts and shares take in part of that weight.", "The d shell of Ho is wide enough to take in part of the neighbours' states, so its weight in the filled states and at the Fermi level can be too high.", "These states are calculated without spin–orbit coupling, which would split Sb 5p.", "The remaining notes are on the crystal's structure and ground state.", "Ho is calculated as trivalent, with its 4f electrons held in the core, so their moment and levels are left out. Its PAW file is pslibrary's, regenerated with an added f projector that was set by agreement with VASP.", "The ground state's values with spin–orbit coupling are our DFT code's without it, plus the changes that VASP finds in r²SCAN, since our DFT code can't add it with our PAW files that hold 4f electrons in the core."], "values": {"filled_shells": {"Ho 5d": {"electrons_per_atom": 1.4, "centre_eV": -4.47, "lower_mark_eV": -7.0, "upper_mark_eV": -1.5}, "Sb 5s": {"electrons_per_atom": 1.7, "centre_eV": -8.96, "lower_mark_eV": -9.7, "upper_mark_eV": -6.4}, "Sb 5p": {"electrons_per_atom": 3.8, "centre_eV": -1.98, "lower_mark_eV": -3.8, "upper_mark_eV": -0.8}, "O 2p": {"electrons_per_atom": 4.8, "centre_eV": -4.62, "lower_mark_eV": -5.7, "upper_mark_eV": -3.2}}, "states_at_the_fermi_level_per_eV_per_atom": 0.12, "mean_states_per_eV_per_atom_in_ranges_from_the_fermi_level": {"−1.5 to 0 eV": 0.23, "−0.3 to 0 eV": 0.13, "0 to 0.3 eV": 0.13, "0 to 1.5 eV": 0.14}, "shares_at_the_fermi_level_percent": {"Sb 5p": 73, "Ho 5d": 16, "O 2p": 4, "Sb 5s": 3, "the rest": 4}, "states_at_the_fermi_level_per_eV_per_atom_of_its_element": {"Ho 5d": 0.05, "Sb 5s": 0.017, "Sb 5p": 0.45, "O 2p": 0.011}}, "structure": {"cell": {"a": 3.81, "c": 13.201}, "sites": [["Ho", "4e", 0, 0, 0.3337], ["Sb", "2a", 0, 0, 0], ["O", "4d", 0, 0.5, 0.25]], "relaxed_in": "r²SCAN", "starting_structure": "a calculated one from the Materials Project"}, "ground_state": {"method": "r²SCAN", "program": "our DFT code", "energy_above_hull_meV_per_atom": 0, "magnetic_order_without_4f_moments": "none"}, "notes_on_the_results": {"notes": ["Within 1.5 eV of the Fermi level the density of states, per eV and atom and averaged over about 0.1 eV, is highest (0.84) at the lower end of that range. Within 1.5 eV of the Fermi level it is lowest (0.099) at the upper end of that range."]}, "run_times": {"this_property": ["Our DFT code, r²SCAN single point with density of states (5 atoms, 10×10×10 k-mesh, 18×18×18 k-mesh for the density of states): 10 s on 16 vCPUs (AMD EPYC)."]}}